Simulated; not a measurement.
{"film": "amorphous In–Ga–Zn oxide (In:Ga:Zn = 1:3:6)", "defect": "an oxygen vacancy", "method": "Plane-wave PAW DFT in VASP 6.6.1, with the potentials In_d, Ga_d_GW, Zn, O and H, at 450 eV, in a periodic amorphous cell of about 72 metal atoms, made self-consistent at the one k-point (¼, ¼, ¼). Each run begins with a rough one in PBEsol, which in a charged cell gives a BRMIX warning, as it starts from neutral atoms. Every run is a single point at a structure that r²SCAN relaxed in our DFT code, in a cell that a learned potential had quenched. A defect's structure is a minimum from a search about one site. It needn't be the lowest there, nor its charge the stable one. The cell has one defect for about 100 O, and a uniform background cancels any charge. Its O are matched to the perfect film's by the least movement, which also names any vacant site, and a distance from the defect is from the nearest of that site and its H. r²SCAN and LAK are meta-GGAs, and HSE06 is a screened hybrid. A quadrupole coupling, as NMR sees it, is C_Q = eQV_zz/h, where V_zz is the largest principal value in size of the electric field gradient at the nucleus, with the atoms at rest and no spin. η is that tensor's asymmetry, from 0 to 1, and near 1 the sign of C_Q means little. Q is 2.85783 for ²H, −25.58 for ¹⁷O, 772 for ¹¹⁵In, 107 for ⁷¹Ga and 122 for ⁶⁷Zn, in mb (Pyykkö, Mol. Phys. 116, 1328, 2018), the last good to 8%. The cores are frozen, so their polarisation is left out. The atoms described are any H, any hydroxyl's O, the nearest metal to any H on metal and, where electrons are trapped, the nearby metal or pair of metals whose spheres gain most s electrons in r²SCAN. Beside an H, those must also match the metals that hold the electrons in our DFT code. If that leaves no O or no metal, the most changed one is added, which is that within 4 Å whose 1s level the defect moves most, up or down. In, Ga and Zn count as bonded to O within 2.65, 2.35 and 2.5 Å, and to H within 2.45, 2.2 and 2.25, and H to O within 1.3.", "film's_making": "The film is modelled by 8 cubic, periodic and stoichiometric cells of 154 atoms, with no surface and no hydrogen of their own. A learned potential cooled each from a melt, at 10 K/ps from 1,900 to 700 K, at no pressure. r²SCAN relaxed the cells to zero pressure, though a cube keeps a shear stress of about 1 GPa, and aged them: it put a vacancy (neutral, and +2) or a proton at each O, or a hydride beside each metal atom, relaxed, undid that and relaxed again, and kept any form that was over 0.04 eV lower with no O–O or metal–metal bond. A wider search can still find lower ones. A sputtered or ALD film isn't made so, and its structure may differ.", "known_errors": "Against PySCF's r²SCAN with all electrons in 11 small molecules, the gradients at In, Ga and Zn were on average 10 to 12% too small with the usual potentials, and 2 to 4% with semicore ones, which free the next s and p shells. With either they were about 4% too small at O, and 3% too large at H. In four cells of amorphous InGaZnO₄, semicore potentials raised In's by 10%, Ga's by 9% and Zn's by 4%. No value here is corrected for that. In five defects' cells with the usual potentials, a cutoff of 600 eV or four k-points moved an element's in r²SCAN by under 1% on average. No larger cell was tried, and no second code has repeated a film.", "lab_check": "Against seven measured couplings of Zn, Ga and O in crystalline oxides and hydroxides, r²SCAN's median miss was 20%, which misses our bar of 15%, LAK's 20% and HSE06's 18%. r²SCAN's were 20 to 26% too small at three Ga, 43% at the one Zn, and up to 17% too large at three O. With semicore potentials, which we tried afterwards, its median miss was 18%. We found none at In or H, or in a film.", "series": "Quadrupole couplings: oxygen vacancies in amorphous In–Ga–Zn oxide (In:Ga:Zn = 1:3:6)", "cell": {"name": "cell 8, site 103", "atoms_with_no_defect": "In7 Ga21 Zn42 O84", "side_Å": 12.48, "film's_density_g/cm³": 5.44}, "charge": "+2", "metals_about_the_vacant_site_in_the_perfect_film": "Ga2Zn", "atoms_within_4_Å_of_the_defect_or_described_below,_by_their_numbers_in_this_cell,_xyz_in_Å": "the vacant site: 0.00 0.00 0.00; Ga 16: -0.53 -0.95 1.18; O 77: 0.42 1.14 -1.39; O 120: -1.25 -1.41 -0.49; Ga 19: -0.74 -0.22 -1.84; O 151: -0.31 0.93 1.74; Zn 40: 1.50 1.41 1.24; O 115: 1.06 -1.87 1.26; O 133: -2.28 0.92 -1.88; Ga 26: 2.08 1.80 -1.75; Zn 55: -1.14 2.57 -1.71; Zn 53: -2.17 2.27 1.12; O 102: -1.28 -1.68 2.62; O 86: 2.09 2.65 -0.08; O 82: -0.23 -1.07 -3.32; Ga 10: 2.72 -1.24 1.83; O 129: 2.60 0.49 2.41; O 100: -3.35 0.84 1.12; O 113: -1.25 3.50 -0.02; Ga 24: -2.49 -2.68 -1.23; Ga 17: -0.60 1.83 3.44", "about_this_form": ["The film doesn't go back once this defect is undone, so its changes include a lasting rearrangement."], "nuclei": [{"nucleus": "¹⁷O of atom 151", "is": "the most changed O within 4 Å", "neighbours_(and_how_many_O_each_metal_has)": "Zn at 1.94 Å (3 O), Ga at 1.94 Å (4 O), Ga at 1.97 Å (4 O), Zn at 2.37 Å (4 O)", "from_the_defect_Å": 2.0, "in_the_perfect_film": "Ga at 1.80 Å (4 O), Zn at 1.89 Å (4 O), Zn at 1.95 Å (4 O)", "moved_from_there_Å": 1.17, "in_the_perfect_film_in_r²SCAN": {"C_Q_MHz": -3.12, "η": 0.99}, "C_Q_MHz": {"r²SCAN": -4.46, "LAK": -4.32, "HSE06": -4.62}, "η": {"r²SCAN": 0.88, "LAK": 0.87, "HSE06": 0.87}}, {"nucleus": "⁶⁷Zn of atom 40", "is": "the most changed metal within 4 Å", "neighbours": "O at 1.85, 1.90 and 1.94 Å; nearest metal Ga at 2.98 Å", "from_the_defect_Å": 2.41, "in_the_perfect_film": "O at 1.89, 1.90, 1.98 and 2.05 Å; nearest metal Ga at 3.01 Å", "moved_from_there_Å": 0.45, "in_the_perfect_film_in_r²SCAN": {"C_Q_MHz": -18.4, "η": 0.91}, "C_Q_MHz": {"r²SCAN": 57.0, "LAK": 57.9, "HSE06": 57.3}, "η": {"r²SCAN": 0.17, "LAK": 0.17, "HSE06": 0.19}}], "other_atoms_within_4_Å": {"columns": "the atom (and its neighbours), its distance from the defect in Å, C_Q in MHz in the perfect film in r²SCAN, the same here in r²SCAN, LAK and HSE06, and η here in r²SCAN", "rows": ["Ga 16 (4 O) 1.60 -5.0 -13.9 -13.9 -14.4 0.99", "O 77 (Ga2Zn) 1.85 5.78 -4.58 -4.28 -4.82 0.61", "O 120 (Ga3, was Ga2Zn) 1.95 4.93 6.96 6.53 7.18 0.51", "Ga 19 (4 O) 1.99 -9.4 18.8 18.9 19.6 0.85", "O 115 (Ga2Zn) 2.49 4.26 4.81 4.51 4.96 0.34", "O 133 (GaZn3) 3.09 3.54 3.61 3.38 3.74 0.58", "Ga 26 (4 O) 3.26 10.6 15.6 15.7 16.4 0.98", "Zn 55 (4 O) 3.29 -35.3 30.3 30.8 30.7 0.75", "Zn 53 (4 O) 3.33 34.3 38.7 39.4 39.8 0.83", "O 102 (InGaZn) 3.36 4.36 4.05 3.71 4.30 0.17", "O 86 (Ga2Zn2) 3.38 2.50 1.63 1.51 1.75 0.87", "O 82 (InGaZn, was InGa2Zn) 3.49 -4.02 5.04 4.66 5.26 0.62", "Ga 10 (4 O) 3.51 18.0 15.5 15.5 16.0 0.51", "O 129 (GaZn2) 3.58 4.23 3.68 3.36 3.90 0.16", "O 100 (Zn3) 3.63 4.34 3.69 3.49 3.75 0.49", "O 113 (Zn4) 3.71 1.32 2.01 1.84 2.09 0.15", "Ga 24 (4 O, was 5 O) 3.86 -18.7 -18.6 -18.6 -19.5 0.73", "Ga 17 (4 O) 3.94 26.2 14.2 14.2 14.6 0.96"]}, "run_times": ["r²SCAN ground state, with core levels and field gradients, in VASP, 2 runs (153 to 154 atoms): 482 to 494 s each on 16 vCPUs (AMD EPYC).", "LAK ground state, with core levels and field gradients, in VASP (153 atoms): 524 s on 16 vCPUs (AMD EPYC).", "HSE06 ground state, with core levels and field gradients, in VASP (153 atoms): 2,623 s on 16 vCPUs (Intel Xeon)."]}